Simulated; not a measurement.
{"formula": "ScTiCr4", "space_group": "I-4m2", "property": "magnetic ground state among collinear orders", "method": {"name": "r²SCAN", "program": "dft", "known_error": "On metals of V to Ni other than oxides and halides in our tests, it told rightly whether a magnet has a net moment or is an antiferromagnet in 82 of 96, made strong magnets' net moments 14% too large on average, and gave moments to 13 of 22 that have no magnetic order. Its competing phases and elements may have used any of our builds. Put on one zero, their energies agreed within 0.13 meV per atom in nine of ten, but about one magnetic run in fifty ended in another state."}, "notes": ["The moments are spins alone, and a site's is that within a sphere whose radius is about 0.4 of its atom's shortest bond.", "r²SCAN puts the magnetic metals Cr, Fe and Co too low in energy beside many of their compounds, so one that has been made can seem unstable, most of all where that element is among its competing phases.", "Plain r²SCAN's moments in the antiferromagnetic metals that we tested were about right where the measured ones are large, but 1 to 2 μB too high where those are about 2 μB or less. Plain r²SCAN also gives moments, small or large, to many metals that have no magnetic order."], "caution": "Some of these results are doubtful; see the notes after them.", "values": {"magnetic_order": "antiferromagnetic", "kind_of_order_is_decided_in_this_method": true, "net_moment_μB_per_formula_unit": 0.0, "site_moments_μB": {"Cr": [2.38, -2.38]}, "list_of_orders": [{"order": "spins opposed in 2/3 of the Cr–Cr pairs at 2.54 Å, 1/3 at 4.42 Å and 2/3 at 5.10 Å", "energy_meV_per_magnetic_atom": -178}, {"order": "the ground state's order (spins opposed in 2/3 of the Cr–Cr pairs at 2.54 Å, 2/3 at 4.42 Å and none at 5.10 Å)", "energy_meV_per_magnetic_atom": -164}, {"order": "spins opposed in half of the Cr–Cr pairs at 5.10 Å (1.6 μB on only 1/4 of the Cr)", "energy_meV_per_magnetic_atom": -11.2}, {"order": "no moments", "energy_meV_per_magnetic_atom": 0}]}, "structure": {"cell": {"a": 5.288, "c": 6.672}, "sites": [["Sc", "2a", 0, 0, 0], ["Ti", "2c", 0, 0.5, 0.25], ["Cr", "8i", 0.2554, 0, 0.3826]], "relaxed_in": "r²SCAN", "starting_structure": "a calculated one from the Alexandria database"}, "ground_state": {"method": "r²SCAN", "program": "dft", "energy_above_hull_meV_per_atom": 207}, "notes_on_the_results": {"notes": ["By their coarse meshes of k-points, the list's energies can be several meV off.", "The crystal's relaxation began in space group F-43m with 6 atoms in the primitive cell, and didn't keep that symmetry.", "Spins are opposed in all of the Cr–Cr pairs at 2.47 Å and in all at 2.54 Å. The spins form alternating (001) layers, 1.6 to 1.8 Å apart. In the usual cubic axes of the undistorted crystal, they are (100) layers.", "This is the lowest state found from 20 collinear starts. The list's distances and energies, per Cr, are from rougher runs with fewer k-points, on one structure from earlier in the search, far from the final one. With the two compared states relaxed and with the full k-points, this state lies 63 meV per Cr below the state without moments. The order that is lowest in the list ends 4.6 meV per Cr above this one."]}}